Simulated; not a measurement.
{"formula": "CaFeF6", "space_group": "P-1", "property": "magnetocrystalline anisotropy and orbital moments", "method": {"name": "r²SCAN with spin–orbit coupling, in the projected form, by second variation", "program": "dft", "known_error": "Our tests hardly cover such a crystal, and so don't give its error. r²SCAN has no unique form for spins that can tilt. On 60 random magnets with small cells, in the DFT code but with older PAW data and coarser k-meshes, the spin–orbit part in its multicollinear form, which we trust less, differed from the projected form's by a median of 21%, and had the other sign for 6. In the projected form, second variation came within 10% of self-consistent runs for 56 of the 58 of those that had both."}, "notes": ["These values belong to the calculated collinear order, which may well not be the real one, and another order would have others.", "The anisotropy field is 2K/M, the magnetic hardness is √(K/μ₀M²), and the bound on the energy product is for a coercivity as large as that field.", "None of the insulators with first-row d³ or high-spin d⁵ ions that we set against measurement had a measured anisotropy over 0.3 meV per magnetic atom. Where the calculated one was larger, PBE and r²SCAN have differed by as much as a factor of two or three.", "An element's sites are numbered as they come in the structure.", "The remaining notes are on the crystal's structure and ground state.", "In our tests on five chlorides and bromides, the gap in r²SCAN with a U was up to 1.5 eV too narrow. We have tested no fluoride, whose gap may be several eV too narrow.", "r²SCAN+U can choose the wrong magnetic order, or give one to a crystal that really has none.", "With a U, an order of the d orbitals can distort a crystal far more than it really does."], "caution": "Some of these results are doubtful; see the notes after them.", "structure": {"cell": {"a": 4.872, "b": 5.281, "c": 5.384, "alpha": 66.87, "beta": 67.22, "gamma": 63.71}, "sites": [["Ca", "1a", 0, 0, 0], ["Fe", "1h", 0.5, 0.5, 0.5], ["F", "2i", 0.1433, 0.7197, 0.7141], ["F", "2i", 0.2763, 0.5595, 0.2782], ["F", "2i", 0.4076, 0.1536, 0.7355]], "relaxed_in": "r²SCAN+U (U = 2.5 eV on Fe)", "starting_structure": "a calculated one from the Materials Project"}, "values": {"anisotropy_constant_MJ_per_m3": 0.58, "anisotropy_energy_meV_per_magnetic_atom": 0.4, "easy_axis": "[0.32 1 −0.67]", "hard_axis": "[0.99 −0.30 1]", "direction_is_clear_of_the_known_error": null, "anisotropy_field_T": 3.5, "magnetic_hardness_parameter": 2.02, "bound_on_the_energy_product_kJ_per_m3": 36, "spin_magnetisation_T": 0.42, "orbital_moments_μB": {"spins along [0.32 1 −0.67]": {"Fe": -0.006, "F2": 0.003, "F1": 0.003, "F3": 0.0}, "spins along [1 −0.63 −0.60]": {"Fe": 0.002, "F2": 0.002, "F1": 0.0, "F3": 0.003}}}, "ground_state": {"method": "r²SCAN+U", "program": "dft", "energy_above_hull_meV_per_atom": 30, "magnetic_order": "ferromagnetic", "kind_of_order_is_decided_in_this_method": false}, "notes_on_the_results": {"notes": ["These values may be far off, even in sign, since it is an insulator whose Fe has 4 of one spin's d orbitals, and none of the other's, over 80% full.", "Spin–orbit coupling is added to the collinear state by second variation. In r²SCAN the spin moments within atomic spheres are Fe 3.13, F1 0.09, F3 0.13 μB. This calculation leaves out the U, so its moments and gap differ from the ground state's. Without spin–orbit coupling, and on a rough k-mesh, the gap is about 0.6 eV.", "The easiest direction comes out as [0.32 1 −0.67]. Spins along [1 −0.63 −0.60] cost 0.400 meV per magnetic atom more, and along [0.99 −0.30 1], the hardest, 1.150. The barrier between the first two is K = 0.58 MJ/m³.", "In meV per magnetic atom, the energy along [1 −0.63 −0.60] less that along [0.32 1 −0.67] is made of +0.395 from spin–orbit coupling in second variation and +0.005 from the dipolar fields between the atoms (without a sample's shape). Half the change in each element's spin–orbit energy is Ca +0.001, Fe +0.466, F −0.067. That splits what two elements cause together equally between them, and would add up to the first part if second order were exact.", "Orbital moments are means over a site's atoms, projected on orthogonalised (Löwdin) atomic orbitals, in second variation, and positive where parallel to the atom's spin.", "The dipolar part is summed over the spin density of the run without spin–orbit coupling. It leaves out each atom's field on itself, taking an atom to be all the points that lie nearest to it. With touching spheres as the atoms, it would be +0.008 meV per magnetic atom, in place of +0.005.", "In its projected form, r²SCAN sees the spin density only along the direction that is being tested, so a tilt of the spins away from that direction has no exchange field.", "The finest k-mesh has 1,200 points, with a smearing of 0.05 eV. The directions are compared by their free energies at that smearing. The PAW data and the cutoff, of 627 eV, are the defaults of the DFT code.", "The anisotropy is for 0 K, and includes the dipolar energy. We haven't tested the orbital moments against measurements. The anisotropy belongs to the distorted crystal, and can be quite different in space group R-3, with which the relaxation began.", "The remaining notes are on the crystal's structure and ground state.", "The crystal's relaxation began in space group R-3 with 8 atoms in the primitive cell, and didn't keep that symmetry.", "The crystal lies 30 meV per atom above another structure of this formula, one from our own calculations in space group C2/c.", "The magnetic order is undecided, since the lowest states are too close to rank with confidence."]}, "run_times": {"this_property": ["r²SCAN single point (8 atoms, 150 k-points, spin-polarised): 15 s on 4 vCPUs (Intel Xeon).", "NumPy and SciPy, dipolar sum over the spin density: 3 s on 4 vCPUs (Intel Xeon).", "r²SCAN single point with force-theorem magnetic anisotropy, continued from the converged state (8 atoms, 150 k-points, 1,200-point k-mesh for the non-self-consistent bands, spin-polarised): 2.6 min on 4 vCPUs (Intel Xeon).", "Together these used 12 vCPU-minutes."]}}